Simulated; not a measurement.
{"formula": "Al2O3", "space_group": "R-3c", "property": "point defect", "of": {"defect": "Hf on Al's site"}, "method": {"name": "DD-RSH-CAM supercell at one k-point, with the atoms relaxed from where r²SCAN left them after a search in PBEsol, and corrected for its size, with r²SCAN's changes of energy in a larger supercell of 190 atoms", "program": "VASP 6.6.1, with our DFT code for the band gap and the permittivities, and pydefect 0.10.1 for the correction", "known_error": "Seventeen donors' levels were 0.19 eV from measured ones on average, but the six deeper than 0.1 eV were 0.4 off and the worst 1.7; those tests had no larger supercell and no relaxation in the hybrid. This method failed a later check on impurities of many sorts, though it would have passed without the cases in Ge. It missed 6 of 24 measured levels, and we allowed at most a fifth. With each missed one put at a band edge, it was off by 19% of the gap on average, and a guess of mid-gap by 28%. That leaves out 82 more, which it hadn't settled or hadn't been run for. Of the 17 in hosts other than Ge it missed 3, and was off by 14%, against that guess's 25%."}, "notes": ["Charges from +1 to −3 were calculated, in a supercell of 80 atoms whose images lie 9.5 Å apart. There, at one mean-value k-point, away from Γ, VASP relaxed 23 defect structures with PBEsol, and then, with r²SCAN, the best at each charge that the defect held. A relaxation stops, often at its first step in the second functional, once it is predicted to gain under 4 meV more in the first or 8 meV in the second, and that gain is counted. One that runs out of steps may have up to 50 meV left. The size correction (after Kumagai and Oba) uses a static permittivity of 9.3 to 11.3 by axis.", "Where Hf has a partly filled d or f shell, its levels are less sure, since its starting structures and spins are r²SCAN's, and a hybrid too can misplace such a shell.", "Only the nearest neighbours are listed, so longer bonds may be left out.", "In our tests on nine oxides of Zn, Cd or main-group metals, DD-RSH-CAM's gap was always wider than the measured one, by 0.7 eV on average. So this gap may be too wide, and levels may lie nearer one edge or both than is given.", "The remaining notes are on the crystal's structure and ground state.", "The gap in r²SCAN is typically 20 to 30% too narrow, by our tests."], "structure": {"cell": {"a": 4.759, "c": 12.995}, "sites": [["Al", "12c", 0, 0, 0.1481], ["O", "18e", 0.3064, 0, 0.25]], "relaxed_in": "r²SCAN", "starting_structure": "a measured one from the Crystallography Open Database"}, "values": {"host_band_gap_eV": 10.05, "stable_charges": [1, 0, -1, -3], "further_charges_may_be_stable": true, "transition_levels": [{"charges": "+1/0", "above_valence_band_eV": 8.11, "below_conduction_band_eV": 1.95}, {"charges": "0/-1", "above_valence_band_eV": 8.82, "below_conduction_band_eV": 1.23}, {"charges": "-1/-3", "above_valence_band_eV": 9.34, "below_conduction_band_eV": 0.71}], "capture_of_a_carrier": {"charge_before": 0, "captures": "hole", "zero_phonon_line_eV": 8.11, "relaxation_energy_eV": 1.17, "mean_phonon_energy_meV": 95, "huang_rhys_factor": 12.3, "classical_barrier_to_nonradiative_capture_eV": 10.31, "emission_peak_if_radiative_eV": 6.94, "emission_width_at_300_K_eV": 0.8}}, "ground_state": {"method": "r²SCAN", "program": "our DFT code", "energy_above_hull_meV_per_atom": 0, "magnetic_order": "none"}, "notes_on_the_results": {"notes": ["VASP then relaxed the perfect cell and five of the defect's structures in DD-RSH-CAM, on the same lattice. The perfect cell's atoms hardly moved. The valence-band top is the perfect cell's highest level, moved by r²SCAN's step from its k-point to the true top. The gap of 10.05 eV is DD-RSH-CAM's by our DFT code on r²SCAN's structure, less the 0.01 eV by which relaxing narrowed it at the cell's k-point. DD-RSH-CAM's share of exact exchange falls from 100% at short range to 33% at long range, which is the inverse of the crystal's electronic permittivity, and is half way between at 0.3 Å.", "With r²SCAN, VASP also relaxed the states that are stable or nearly so in a larger supercell, of 190 atoms whose images lie 12.7 Å apart, and corrected them likewise. That changed their energies by −0.01 eV at +1, −0.05 eV at 0, +0.01 eV at −1, +0.04 eV at −2 and −0.11 eV at −3. DD-RSH-CAM wasn't run in that cell, and its energies at those charges are given the same changes.", "As the Fermi level rises through the gap, the defect's charge goes from +1 to 0, then −1, then −3. (+1/0) lies 8.11 eV above the valence-band top and 1.95 eV below the conduction-band bottom. (0/−1) lies 8.82 eV above the valence-band top and 1.23 eV below the conduction-band bottom. (−1/−3) lies 9.34 eV above the valence-band top and 0.71 eV below the conduction-band bottom. It takes more than one electron at once, but there the charge −2 lies 0.02 eV higher, so near that a negative U isn't shown.", "Counting from the valence-band top, the study from r²SCAN's energies, in HSE06's gap of 8.1 eV, has (+1/0) at 6.88 eV; (0/−1) at 7.63 eV; (−1/−2) at 8.08 eV. That puts (+1/0) 1.22 eV, (0/−1) 0.46 eV and (−1/−2) 0.01 eV below HSE06's conduction-band bottom.", "At a charge of +1, it has 6 O at 1.96 to 2.10 Å, where Al had 6 O at 1.86 to 1.97 Å. At a charge of 0, with one unpaired electron and 89% of the atoms' spin on one Hf, it has 6 O at 2.01 to 2.16 Å, where Al had 6 O at 1.86 to 1.97 Å. At a charge of −1, it has 6 O at 2.02 to 2.20 Å, where Al had 6 O at 1.86 to 1.97 Å, and one Al atom has moved 1.0 Å towards the defect's site. At a charge of −3, it has 6 O at 1.96 to 2.30 Å, where Al had 6 O at 1.86 to 1.97 Å, and lies 0.3 Å off the site, and one Al atom has moved 1.2 Å off its site.", "The defect's own relaxation in DD-RSH-CAM gained 0.02 eV at +1, 0.03 eV at 0, 0.06 eV at −1, 0.03 eV at −2 and 0.04 eV at −3.", "At a charge of 0 the defect can capture a hole from the valence-band top, which frees 8.11 eV. The atoms then move, by 1.0 amu^½ Å in mass-weighted distance, and give 1.17 eV to phonons, so the emission peaks at 6.94 eV. Of that relaxation, 0.51 eV is the correction for the cell's size, mostly for the ions' polarisation beyond it. The motion and its forces are only those within the cell. By the forces that set off that motion, the phonons' mean energy is 95 meV, and so the Huang–Rhys factor is 12. That makes the band 0.78 eV wide at half its height in the cold, and 0.80 eV at 300 K. The two states' parabolas cross 10.3 eV up, which is the classical barrier to capture without light. Any error in DD-RSH-CAM's gap passes into these energies. Stiff modes rule the phonons' mean energy, so the Huang–Rhys factor is a lower bound. This hybrid's light wasn't checked against measurement."]}, "run_times": {"this_property": ["Our DFT code, r²SCAN DFPT permittivity and Born charges with their ground state (10 atoms, 100 k-points, 100-point k-mesh for the density and further k-points of its own for the field's response): 6 s on 4 vCPUs (AMD EPYC 9R45).", "Our DFT code, RPA@r²SCAN dielectric matrix at one q-point with its ground state (10 atoms, 9 k-points, 763 empty bands, 150 eV screening cutoff): 12 s on 4 vCPUs (Intel Xeon).", "Our DFT code, DD-RSH-CAM single point (10 atoms, 4×4×4 k-mesh): 7 s on 16 vCPUs (AMD EPYC).", "Our DFT code, DD-RSH-CAM's screened stand-in single point with band energies (10 atoms, 4×4×4 k-mesh, bands at 1 k-point): 6 s on 16 vCPUs (AMD EPYC).", "Our DFT code, r²SCAN single point (10 atoms, 100 k-points): 6 s on 4 vCPUs (Intel Xeon).", "Our DFT code, HSE06 single point with band energies (10 atoms, 4×4×4 k-mesh, bands at 1 k-point): 9 s on 16 vCPUs (AMD EPYC).", "Our DFT code, r²SCAN single point with band energies (10 atoms, 6×6×6 k-mesh, bands at 4 k-points): 5 s on 4 vCPUs (Intel Xeon).", "Our DFT code, r²SCAN DFPT Γ-point phonons, permittivity and Born charges with their ground state (10 atoms, 100 k-points, 100-point k-mesh for the density and further k-points of its own for the field's response): 9 s on 16 vCPUs (AMD EPYC).", "pydefect, finite-size charge corrections, 34 runs: 2 to 4 s each on 4 vCPUs, summing to 84 s.", "Its runs, timed or not, include those on the perfect crystal, and the semilocal search for the defect's structures."]}}